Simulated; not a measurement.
{"formula": "CrMoSe2S2", "space_group": "P-6m2", "property": "orbital make-up of the electronic states", "method": {"name": "r²SCAN+rVV10, with Löwdin's projections of the states", "program": "our DFT code", "known_error": "In our tests on 61 crystals, our DFT code and VASP agreed within 0.05 eV on a centre and 1 point on a share nine times in ten, but another choice of orbitals often changes a share by 10 to 60% of itself, and typically moves a centre by 0.1 eV, or by 0.3 for an early metal's d and 0.7 for a metal's p."}, "notes": ["Our DFT code projects the states on free atoms' orbitals, made orthogonal by Löwdin's method, and our own script averages over energy, so counts and shares are approximate.", "A shell's centre is the mean energy of the middle 80% of its filled states, over all its element's atoms, and its marks are the means around their 10% and 90% points. Its count includes its share of the bonds, so a formally empty shell has one too.", "Energies are from the valence-band top, and states are counted down to −17 eV. A shell may have gaps between its marks, so its centre is a mean and needn't be a level. Weight in a distant band can pull a mark far out, and the centre too.", "The shares of the highest filled and the lowest empty state are means over any states that are degenerate with them. Those within 0.3 eV can differ, since a flatter band nearby can outweigh that state.", "The rest of the states lies in shells that aren't named, such as most elements' outer s, or in no orbital, as between the atoms. Most metals' empty p shells aren't projected on, so their neighbours' counts and shares take in part of that weight.", "These states are calculated without spin–orbit coupling, which would split Se 4p.", "The remaining notes are on the crystal's structure and ground state.", "r²SCAN+rVV10 can choose the wrong magnetic order, or give one to a crystal that really has none."], "caution": "The crystal's structure or ground state is in some doubt; see the notes after the results.", "values": {"filled_shells": {"Cr 3d": {"electrons_per_atom": 5.0, "centre_eV": -2.24, "lower_mark_eV": -5.8, "upper_mark_eV": -0.6}, "Mo 4d": {"electrons_per_atom": 5.1, "centre_eV": -3.53, "lower_mark_eV": null, "upper_mark_eV": -1.1}, "Se 4p": {"electrons_per_atom": 4.3, "centre_eV": -3.13, "lower_mark_eV": -5.5, "upper_mark_eV": -1.0}, "S 3p": {"electrons_per_atom": 4.3, "centre_eV": -3.81, "lower_mark_eV": -6.0, "upper_mark_eV": -1.7}}, "shares_within_0.3_eV_of_the_valence_band_top_percent": {"Cr 3d": 35, "Se 4p": 29, "Mo 4d": 20, "S 3p": 12, "the rest": 4}, "shares_within_0.3_eV_of_the_conduction_band_bottom_percent": {"Cr 3d": 51, "Se 4p": 44, "Mo 4d": 1, "the rest": 4}, "shares_of_the_highest_filled_state_percent": {"Mo 4d": 50, "S 3p": 31, "Se 4p": 13, "the rest": 5}, "shares_of_the_lowest_empty_state_percent": {"Cr 3d": 52, "Se 4p": 42, "Mo 4d": 1, "S 3p": 1, "the rest": 4}}, "structure": {"cell": {"a": 3.221, "c": 12.692}, "sites": [["Cr", "1a", 0, 0, 0], ["Mo", "1d", "1/3", "2/3", 0.5], ["Se", "2h", "1/3", "2/3", 0.1254], ["S", "2g", 0, 0, 0.3786]], "relaxed_in": "r²SCAN+rVV10", "starting_structure": "a calculated one, made by putting other elements into a structure from the Materials Project or the Crystallography Open Database and relaxing it with the learned potential PET-OMat"}, "ground_state": {"method": "r²SCAN+rVV10", "program": "our DFT code", "energy_above_hull_meV_per_atom": 89, "magnetic_order": "antiferromagnetic"}, "notes_on_the_results": {"notes": ["Part of Mo 4d lies far down, among the s bands, which pull its lower mark down to −8.6 eV, so that isn't given as a value.", "The remaining notes are on the crystal's structure and ground state.", "The crystal's relaxation moved far from the starting structure.", "The crystal's relaxation began in space group Amm2 with 6 atoms in the primitive cell, and ended within 0.03 Å of the higher symmetry of space group P-6m2.", "Calculated moments can open a gap as narrow as this crystal's in one that is really a metal, as r²SCAN's do in TaSe₂, though a real gap may also be wider."]}, "run_times": {"this_property": ["Our DFT code, r²SCAN+rVV10 single point with density of states (24 atoms, 90 k-points, 450-point k-mesh for the density of states, spin-polarised): 2.3 min on 16 vCPUs (AMD EPYC)."]}}